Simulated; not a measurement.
{"formula": "Y6CuSb2", "space_group": "P-62m", "property": "Mössbauer parameters", "of": {"nucleus": "121Sb"}, "method": {"name": "r²SCAN+rVV10", "program": "dft", "known_error": "In our tests its isomer shifts missed 16 measured ones by 0.5 mm/s on average, and its quadrupole couplings missed 83 measured ones of various elements, three of them Sb's, by 10% in the median."}, "notes": ["The parameters are for atoms at rest. Velocities are for the γ ray of 37.13 keV. The coupling is eQVzz, for the ground level's tabulated quadrupole moment Q of −543 mb (Stone, IAEA, INDC(NDS)-0833, 2021).", "The hyperfine field rests on the calculated magnetic order, leaves out its orbital and dipolar parts, and isn't given as a value. At Sb in Pd₂MnSb it was 15% too large (Phys. Rev. C 13, OSTI 7362589).", "The isomer shift is against InSb, from the density at the nucleus by a straight line that is fitted to the measured shifts of 16 sites. In our tests that line put InSb itself at +0.47 mm/s, and not at zero. How well it ranks similar crystals hasn't been tested.", "Spin–orbit coupling is left out, which can move the gradients at and beside Sb. In our tests it moved some heavy elements' by next to nothing, and Bi's in Bi₂Se₃ by over half.", "The gradients are those of the magnetic state, whose order, uneven filling of the orbitals or slight distortion can give a site a gradient or an asymmetry that the structure's symmetry forbids.", "The remaining notes are on the crystal's structure and ground state.", "r²SCAN+rVV10 can give a metal moments that are too large, or that the real one lacks, and can choose the wrong order."], "structure": {"cell": {"a": 8.262, "c": 4.138}, "sites": [["Y", "3f", 0.4084, 0, 0], ["Y", "3g", 0.7591, 0, 0.5], ["Cu", "1a", 0, 0, 0], ["Sb", "2d", "1/3", "2/3", 0.5]], "relaxed_in": "r²SCAN+rVV10", "starting_structure": "a calculated one from the Alexandria database"}, "values": {"sites": {"Sb": {"isomer_shift_mm_per_s": 1.76, "quadrupole_coupling_mm_per_s": 1.21, "Vzz_1e21_V_per_m2": -2.75, "asymmetry": 0, "Vzz_axis": "along c", "contact_hyperfine_field_T": null}}}, "ground_state": {"method": "r²SCAN+rVV10", "program": "dft", "energy_above_hull_meV_per_atom": 0, "magnetic_order": "ferromagnetic"}, "notes_on_the_results": {"notes": ["At Sb the calculation gives a contact hyperfine field of +3.3 T, counted as positive along the crystal's net spin moment.", "By Löwdin's projections, Sb's valence shell holds 1.50 s and 3.94 p electrons, of which the p orbital along the axis of Vzz holds 1.32 electrons, and the two across it 1.31 each on average. These counts move charge from anions to cations, so they compare only between sites with like neighbours, and to about 0.03 electron. In our tests an imbalance of under 0.2 electron followed the gradient poorly. In a few test crystals an s electron was worth about −19 mm/s of shift, and a p electron +1."]}, "run_times": {"this_property": ["r²SCAN+rVV10 single point with electric field gradients, 2 runs (9 atoms, spin-polarised): 76 s (960 k-points) and 2.1 min (2,000 k-points) on 16 vCPUs (AMD EPYC).", "r²SCAN+rVV10 single point (9 atoms, 432 k-points, spin-polarised): 51 s on 16 vCPUs (AMD EPYC).", "Together these used 67 vCPU-minutes."]}}